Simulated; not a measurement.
{"formula": "Fe2Pd5Pt2", "space_group": "C2/m", "property": "band gap", "method": {"name": "HSE06, without phonons or spin–orbit coupling", "program": "dft", "known_error": "In our tests HSE06 closed several narrow gaps, of up to 0.3 eV, and an optical one of 0.75 eV. A zero can also be false where the real crystal has a lower symmetry."}, "notes": ["The remaining notes are on the crystal's structure and ground state.", "r²SCAN puts the magnetic metals Cr, Fe and Co too low in energy beside many of their compounds, so one that has been made can seem unstable, most of all where that element is among its competing phases.", "r²SCAN can give a metal moments that are too large, or that the real one lacks, and can choose the wrong order."], "values": {"band_gap_eV": 0.0}, "structure": {"cell": {"a": 8.727, "b": 3.79, "c": 8.307, "beta": 107.65}, "sites": [["Fe", "4i", 0.0015, 0, 0.6719], ["Pd", "2a", 0, 0, 0], ["Pd", "4i", 0.3352, 0, 0.1167], ["Pd", "4i", 0.3392, 0, 0.4453], ["Pt", "4i", 0.3375, 0, 0.7727]], "relaxed_in": "r²SCAN", "starting_structure": "a calculated one from the Alexandria database"}, "ground_state": {"method": "r²SCAN", "program": "dft", "energy_above_hull_meV_per_atom": 25, "band_gap_eV": 0.0, "band_gap_with_spin_orbit_eV": 0.0, "magnetic_order": "ferromagnetic"}, "notes_on_the_results": {"notes": ["Neither spin has a gap at the Fermi level in HSE06."]}, "run_times": {"this_property": ["HSE06 single point with band energies (9 atoms, 144 k-points, bands at 13 k-points, spin-polarised): 1.8 min on 16 vCPUs (Intel Xeon).", "HSE06 single point (9 atoms, 144 k-points, spin-polarised): 74 s on 16 vCPUs (Intel Xeon).", "Together these used 48 vCPU-minutes."]}}